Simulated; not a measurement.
{"material": "amorphous HfAl₂O₅", "defect": "Ba in place of Al", "method": "These results are calculated by density functional theory, in the hybrid HSE06 unless a key names another functional. The film is modelled by 6 periodic cells, with no surface, which were chosen from 8 for a low energy and a wide gap. First the learned potential PET-MAD-S 1.6 quenched them from the melt at about 70 K/ps, with springs to keep hot anions from pairing. r²SCAN then aged each by keeping whichever of over 100 local disturbances lowered it, and r²SCAN+rVV10 relaxed it to zero stress. Plain r²SCAN then relaxed its atoms once more. Each site is a random Al atom of a cell. The film only relaxes about the defect, and isn't melted or annealed with it, so an impurity that was there during growth may be bonded otherwise. Our plane-wave PAW DFT code relaxed each charge at fixed volume and spin, first in r²SCAN (500 eV) from distorted starts and from the neighbouring charges' structures, and then in HSE06 (450 eV) from the best of those, at the k-point (¼, ¼, ¼), with Γ too for the band edges. Spin–orbit coupling and zero-point motion are left out. Charged cells have Kumagai and Oba's correction, and vertical levels that of Gake et al., both in our own code, with the film's dielectric constants from perturbation theory in r²SCAN, at Γ in one to three of its cells.", "known_error": "In our tests, mostly on vacancies, H and main-group guests in oxides and nitrides, a site's thermodynamic level in HSE06 moved by 0.05 eV in VASP at the same structures (root mean square), by 0.2 in a cell four times as large, and by 0.2 with 60% more starts, which moved a mean of six sites by 0.1. Most hardly moved, and a few by 1 eV or more. Those starts moved HSE06's vertical levels by 0.4 eV, and formation energies in both HSE06 and r²SCAN by 0.2, apart from two sites in Si₃N₄. Where we compared them, HSE06's gaps of such cells lay from about 1.5 eV under measured ones (SiO₂ and AlN) to about 1 over (Nb₂O₅), so whether a level near an edge is in a real film's gap isn't settled.", "check_against_measurements": "In HSE06, eleven vertical levels in amorphous oxides were 0.9 eV from measured absorption, photoemission and detrapping energies (root mean square), which misses our bar of 0.6, though an absorption also has the attraction that these leave out. The error in a change was 1.2 eV, against 2.1 for predicting none. HSE06's thermodynamic levels in two silicate glasses failed against redox potentials in melts: under 80% of pairs were in order, and changes were worse than predicting none. A melt compensates each charge and these cells don't, and the errors follow the defect's charge, by about 1 eV for each unit.", "definitions": "A level is the Fermi level at which two relaxed charges are equal in energy, whatever barrier lies between them. A vertical level keeps the atoms of its first charge, and has no attraction between electron and hole. Each method's edges are its own highest filled and lowest empty levels of the same cell with nothing added. They can be tail states, and they and the film's own traps can lie on the miscoordinated atoms that a fast quench leaves. U is the level at which a charge gains an electron less that at which it loses one. It is given only at sites where every carrier is on or beside the defect, and the spin on the Ba changes in both steps with no bond between anions made or broken, so its mean needn't be the difference of the mean levels. A carrier counts as spread if under about half of it lies in a sphere of 15 atoms' volume. So small a cell can't hold a shallow, hydrogen-like state. A state with no unpaired electron is spin-restricted. Each method has its own state of each charge, which is the lowest that it found, except that one with a spread carrier has to be 0.7 eV lower to count, and one with a carrier trapped elsewhere 0.5 eV. Charges that weren't tried can be lower, as the film itself can trap further carriers. A bond is any contact within 0.45 Å of the covalent radii's sum that no third atom bridges at over 80°. Formation energies have the Fermi level at the method's own valence edge, and exchange atoms with bcc Ba and fcc Al. They leave out what the glass itself gained, where undoing the defect shows a gain. If the Ba held all the change, its formal valence would be the charge plus 3. An atom's spin or share is that in its Voronoi cell.", "charges_tried": ["0", "−1"], "site": "4 of 6", "place_angstrom": [5.84, 6.25, 7.98], "bonds_of_the_Al_that_was_there_in_r2scan": "O at 1.73, O at 1.75, O at 1.77, O at 1.80 Å", "the_host_cells_atoms_by_number_of_bonds_in_r2scan": {"Al": {"4": 11, "5": 14, "6": 3}, "Hf": {"5": 1, "6": 5, "7": 7, "8": 1}, "O": {"3": 56, "4": 14}}, "structure_before_relaxing_made_from_the_r2scan_host": {"lattice_angstrom": [[10.934, -0.14, -0.253], [-0.141, 10.723, 0.307], [-0.256, 0.307, 10.741]], "positions_angstrom": {"Al1": [0.9, 2.64, 5.91], "Al2": [6.84, 1.38, 4.79], "Al3": [3.0, 7.56, 7.32], "Al4": [10.13, 5.94, 3.9], "Al5": [8.46, 6.09, 8.1], "Al6": [3.9, 10.09, 0.85], "Al7": [1.89, 6.0, 2.63], "Al8": [7.35, 5.9, 5.12], "Al9": [3.39, 3.3, 1.44], "Al10": [8.33, 7.01, 1.86], "Al11": [2.04, 9.38, 3.43], "Al12": [5.08, 3.22, 9.23], "Al13": [4.95, 5.26, 10.71], "Al14": [5.94, 6.22, 2.27], "Al15": [8.97, 0.22, 1.01], "Al16": [9.82, 8.04, 5.86], "Al17": [10.55, 1.04, 7.69], "Al18": [1.89, 9.73, 9.58], "Al19": [10.2, 8.96, 8.16], "Al20": [4.28, 7.53, 0.59], "Al21": [4.8, 0.83, 2.6], "Al22": [3.01, 4.69, 5.43], "Al23": [5.06, 3.91, 3.64], "Al24": [6.7, 0.94, -0.03], "Al25": [0.56, 5.75, 6.93], "Al26": [4.24, 2.04, 6.36], "Al27": [8.37, 3.32, 3.87], "Hf28": [4.0, 7.22, 4.4], "Hf29": [5.2, 9.39, 6.72], "Hf30": [0.33, 3.38, 2.32], "Hf31": [2.12, 2.41, 9.11], "Hf32": [7.44, 0.82, 7.65], "Hf33": [1.56, 6.05, 10.22], "Hf34": [10.25, 0.5, 3.95], "Hf35": [8.27, 3.82, 0.59], "Hf36": [10.69, 8.16, 0.79], "Hf37": [6.69, 8.68, 10.14], "Hf38": [0.94, 0.61, 0.81], "Hf39": [10.09, 3.58, 8.93], "Hf40": [7.44, 9.19, 4.22], "Hf41": [1.86, 10.45, 6.56], "O42": [3.47, 10.21, 2.67], "O43": [1.66, 6.58, 8.1], "O44": [9.22, 10.41, 8.23], "O45": [0.13, 1.85, 9.86], "O46": [1.21, 11.11, 8.51], "O47": [4.93, 4.64, 1.82], "O48": [6.63, 3.05, 3.89], "O49": [6.11, 0.31, 3.58], "O50": [8.25, 7.4, 5.01], "O51": [1.39, 4.44, 6.02], "O52": [7.1, 5.65, 6.84], "O53": [1.16, 10.37, 4.58], "O54": [1.91, 2.19, 1.54], "O55": [6.97, 10.4, 6.09], "O56": [7.01, 7.81, 2.64], "O57": [2.44, 1.8, 5.98], "O58": [3.19, 5.27, 3.77], "O59": [5.22, 0.73, 0.87], "O60": [6.11, 3.84, 10.69], "O61": [9.22, 3.45, 2.39], "O62": [10.06, 10.07, 0.39], "O63": [6.19, 1.78, 9.06], "O64": [8.75, 7.68, 0.3], "O65": [9.27, 7.61, 7.56], "O66": [0.29, 8.8, 9.83], "O67": [1.02, 6.71, 1.07], "O68": [3.43, 6.35, 10.47], "O69": [-0.01, 1.0, 6.14], "O70": [8.74, 4.92, 4.53], "O71": [2.76, 9.15, 8.17], "O72": [6.19, 1.91, 6.39], "O73": [0.29, 9.06, 6.97], "O74": [4.41, 7.23, 2.35], "O75": [7.53, 10.19, 0.2], "O76": [0.53, 2.8, 7.7], "O77": [6.3, 9.81, 8.47], "O78": [2.5, 0.6, 10.35], "O79": [4.18, 0.24, 6.24], "O80": [8.42, 4.79, 9.39], "O81": [3.49, 6.19, 6.14], "O82": [5.21, 9.02, 0.2], "O83": [3.61, 3.36, 10.44], "O84": [7.11, 7.07, 8.9], "O85": [5.04, 4.98, 8.83], "O86": [10.49, 1.15, 1.88], "O87": [10.36, 3.62, 0.23], "O88": [-0.1, 6.77, 5.61], "O89": [3.15, 8.67, 5.77], "O90": [0.32, 2.59, 4.22], "O91": [8.98, 2.14, 7.96], "O92": [8.61, 1.71, 4.59], "O93": [10.08, 5.15, 7.61], "O94": [7.62, 5.42, 1.79], "O95": [0.99, 9.52, 2.05], "O96": [8.11, 1.76, 0.65], "O97": [5.64, 8.34, 5.02], "O98": [4.2, 2.47, 2.83], "O99": [4.32, 3.54, 5.32], "O100": [2.15, 4.62, 1.44], "O101": [9.31, 9.54, 5.07], "O102": [4.77, 7.62, 7.74], "O103": [9.88, 7.18, 2.62], "O104": [5.92, 6.62, 0.36], "O105": [5.86, 5.68, 4.08], "O106": [2.15, 7.62, 3.52], "O107": [1.23, 4.25, 9.55], "O108": [3.85, 2.57, 8.04], "O109": [8.52, 10.3, 2.91], "O110": [0.46, 5.19, 3.32], "O111": [2.63, 8.92, 11.02], "Ba112": [5.84, 6.25, 7.98]}}, "gap_in_hse06_ev": 5.54, "gap_in_r2scan_ev": 4.41, "levels": [{"charges": "0/−1", "above_valence_edge_in_hse06_ev": 1.35, "below_conduction_edge_in_hse06_ev": 4.18, "above_valence_edge_in_r2scan_ev": 0.53, "notes_on_hse06": ["Here the spin changes on the atoms beside the Ba, and hardly on the Ba itself."]}], "vertical_levels": [{"from_charge": "0", "to_charge": "−1", "above_valence_edge_in_hse06_ev": 3.04, "below_conduction_edge_in_hse06_ev": 2.5}, {"from_charge": "−1", "to_charge": "0", "above_valence_edge_in_hse06_ev": -0.01, "below_conduction_edge_in_hse06_ev": 5.54, "notes_on_hse06": ["Here it lies within the valence band."]}], "states_in_hse06": [{"charge": "0", "unpaired_electrons": 1, "carriers": "on or beside the defect", "lowest_of_the_charges_tried_at_fermi_levels": "below 1.35 eV", "formation_energy_in_r2scan_ev": 4.25, "bonds_of_the_added_Ba": "O at 2.42, O at 2.53, O at 2.56, O at 2.69, O at 2.86, O at 2.86, O at 2.99, O at 3.08 Å", "atoms_with_most_spin": [{"atom": "O84", "spin": 0.89, "from_the_added_atom_angstrom": 2.9, "bonds": "Al at 1.89, Hf at 2.16, Ba at 2.86 Å"}], "other_minima": [{"uncorrected_energy_over_this_in_hse06_ev": 0.59, "unpaired_electrons": 1}], "unpaired_electrons_tried_in_either_method": [1], "starts": {"HSE06": 3, "r²SCAN": 12}, "largest_force_ev_per_angstrom": 0.024, "relaxed_positions_of_atoms_that_moved_over_0.15_angstrom": {"Al4": [10.38, 5.92, 3.83], "Al7": [2.13, 5.89, 2.31], "Al8": [7.59, 5.89, 5.12], "Al9": [3.15, 2.88, 1.48], "Al10": [8.51, 6.99, 1.83], "Al12": [4.89, 2.82, 9.68], "Al13": [4.78, 5.4, 11.03], "Al14": [6.16, 6.27, 2.45], "Al20": [4.35, 7.65, 0.86], "Al22": [2.89, 4.71, 5.26], "Al24": [6.67, 0.63, 0.09], "Hf31": [2.03, 2.31, 8.82], "Hf33": [1.93, 5.86, 10.08], "Hf36": [10.84, 8.03, 0.72], "O47": [5.33, 4.69, 2.0], "O52": [7.61, 5.4, 6.74], "O54": [1.8, 1.86, 1.86], "O56": [7.25, 7.79, 2.68], "O57": [2.37, 1.94, 6.46], "O58": [3.36, 5.24, 3.66], "O60": [5.91, 4.08, 10.39], "O63": [6.06, 1.53, 9.24], "O67": [1.0, 6.5, 0.8], "O68": [3.19, 6.43, 11.67], "O70": [8.92, 4.96, 4.35], "O74": [4.79, 7.46, 2.56], "O75": [7.63, 10.05, 0.3], "O76": [0.29, 2.81, 7.63], "O81": [3.35, 6.19, 6.06], "O82": [5.29, 9.15, 0.38], "O83": [3.38, 2.92, 10.56], "O85": [3.78, 5.42, 9.57], "O87": [10.26, 3.48, 0.22], "O91": [8.88, 2.11, 8.06], "O93": [10.2, 5.21, 7.73], "O94": [7.74, 5.46, 1.69], "O95": [1.1, 9.45, 1.96], "O96": [7.94, 1.71, 0.67], "O100": [2.05, 4.25, 1.42], "O102": [4.69, 7.7, 7.64], "O103": [10.06, 7.16, 2.57], "O105": [6.0, 5.73, 4.25], "O106": [2.29, 7.57, 3.35], "O107": [1.25, 4.14, 9.42], "O108": [4.01, 2.76, 8.14], "O110": [0.65, 5.16, 3.24], "Ba112": [5.34, 5.23, 7.59]}}, {"charge": "−1", "unpaired_electrons": 0, "lowest_of_the_charges_tried_at_fermi_levels": "above 1.35 eV", "formation_energy_in_r2scan_ev": 4.77, "correction_included_in_hse06_ev": -0.12, "bonds_of_the_added_Ba": "O at 2.43, O at 2.52, O at 2.56, O at 2.77, O at 2.78, O at 2.93, O at 3.02, O at 3.06 Å", "unpaired_electrons_tried_in_either_method": [0], "starts": {"HSE06": 1, "r²SCAN": 8}, "largest_force_ev_per_angstrom": 0.046, "relaxed_positions_of_atoms_that_moved_over_0.15_angstrom": {"Al4": [10.38, 5.92, 3.84], "Al7": [2.14, 5.9, 2.33], "Al8": [7.6, 5.88, 5.14], "Al9": [3.12, 2.91, 1.51], "Al10": [8.53, 6.93, 1.81], "Al12": [4.88, 2.7, 9.82], "Al13": [4.76, 5.42, 11.06], "Al14": [6.18, 6.26, 2.48], "Al20": [4.41, 7.71, 0.9], "Al22": [2.89, 4.7, 5.31], "Al24": [6.57, 0.3, 0.05], "Al26": [4.28, 2.09, 6.51], "Hf31": [2.02, 2.34, 8.83], "Hf32": [7.38, 0.71, 7.81], "Hf33": [1.92, 5.88, 10.1], "Hf35": [8.13, 3.66, 0.54], "Hf36": [10.86, 8.03, 0.74], "Hf37": [6.8, 8.44, 10.04], "O47": [5.31, 4.71, 2.03], "O48": [6.62, 3.09, 4.06], "O52": [7.64, 5.33, 6.74], "O54": [1.78, 1.89, 1.92], "O56": [7.3, 7.72, 2.71], "O57": [2.37, 1.97, 6.48], "O58": [3.36, 5.22, 3.69], "O59": [5.13, 0.93, 0.89], "O60": [5.84, 4.05, 10.44], "O61": [9.11, 3.33, 2.34], "O62": [10.11, 9.97, 0.5], "O63": [6.01, 1.43, 9.26], "O64": [8.9, 7.57, 0.24], "O67": [1.01, 6.51, 0.83], "O68": [3.19, 6.49, 11.71], "O70": [8.91, 4.96, 4.33], "O71": [2.74, 9.27, 8.07], "O72": [6.17, 1.93, 6.54], "O74": [4.83, 7.48, 2.6], "O75": [7.78, 10.01, 0.02], "O76": [0.27, 2.8, 7.63], "O79": [4.1, 0.33, 6.13], "O80": [8.32, 4.65, 9.39], "O81": [3.34, 6.18, 6.09], "O82": [5.41, 9.33, 0.51], "O83": [3.3, 2.96, 10.58], "O85": [3.76, 5.48, 9.59], "O87": [10.23, 3.46, 0.24], "O89": [3.06, 8.72, 5.65], "O91": [8.89, 2.05, 8.09], "O93": [10.17, 5.19, 7.77], "O94": [7.72, 5.41, 1.64], "O95": [1.18, 9.44, 1.95], "O96": [7.83, 1.59, 0.66], "O100": [2.04, 4.27, 1.42], "O102": [4.67, 7.69, 7.61], "O103": [10.07, 7.15, 2.58], "O104": [5.84, 6.76, 0.33], "O105": [6.0, 5.72, 4.28], "O106": [2.31, 7.57, 3.36], "O107": [1.23, 4.17, 9.41], "O108": [4.02, 2.71, 8.21], "O110": [0.65, 5.16, 3.25], "O111": [2.87, 8.96, 10.89], "Ba112": [5.4, 5.24, 7.7]}}]}